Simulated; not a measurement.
{"formula": "C24H26N6O4", "space_group": "P-1", "property": "spin–orbit splittings at the band edges", "method": {"name": "r²SCAN with spin–orbit coupling", "program": "dft", "known_error": "In our tests on 11 semiconductors with no atom heavier than tellurium, r²SCAN's split-off energies were typically 5% under the measured ones (in Carrier and Wei, arXiv:cond-mat/0403409), while its gaps are usually too narrow, and its spin splittings have had only one test against measurement (Sakano et al., arXiv:1205.3005)."}, "notes": ["The bands, and so the gap, were made self-consistent with spin–orbit coupling, with no atom moved.", "The crystal has an inversion, which with time reversal keeps every level twofold, so no band's spins are split.", "Coordinates of k are in the reciprocal axes of the conventional cell.", "The remaining notes are on the crystal's structure and ground state.", "In a crystal of molecules, the gap in r²SCAN+rVV10 was typically 35 to 45% narrower than by G₀W₀ in our tests."], "values": {"r²SCAN_gap_without_the_coupling_eV": 3.26, "r²SCAN_gap_with_the_coupling_eV": 3.26, "valence_top_at": "near k = (−0.04, 0.21, 0.08)", "conduction_bottom_at": "near k = (0.25, −0.1, 0.46)", "valence_spin_splitting_meV": 0, "valence_spin_splitting_coefficient_α_eV_Å": 0, "conduction_spin_splitting_meV": 0, "conduction_spin_splitting_coefficient_α_eV_Å": 0}, "structure": {"cell": {"a": 5.432, "b": 6.7, "c": 14.856, "alpha": 79.11, "beta": 83.94, "gamma": 76.66}, "sites": [["C", "2i", 0.0325, 0.1186, 0.2851], ["C", "2i", 0.0478, 0.9073, 0.3182], ["C", "2i", 0.1087, 0.704, 0.0396], ["C", "2i", 0.1143, 0.9331, 0.0249], ["C", "2i", 0.1167, 0.4573, 0.4759], ["C", "2i", 0.109, 0.1917, 0.7171], ["C", "2i", 0.1456, 0.7782, 0.7773], ["C", "2i", 0.2246, 0.8005, 0.3922], ["C", "2i", 0.284, 0.0762, 0.7792], ["C", "2i", 0.3145, 0.5622, 0.0959], ["C", "2i", 0.4398, 0.2446, 0.4259], ["C", "2i", 0.46, 0.4398, 0.3823], ["H", "2i", 0.0733, 0.3216, 0.9257], ["H", "2i", 0.0957, 0.3575, 0.6958], ["H", "2i", 0.1208, 0.9808, 0.091], ["H", "2i", 0.1165, 0.6498, 0.9743], ["H", "2i", 0.1568, 0.2016, 0.3081], ["H", "2i", 0.1556, 0.8665, 0.4542], ["H", "2i", 0.1675, 0.6132, 0.8042], ["H", "2i", 0.2897, 0.9585, 0.9855], ["H", "2i", 0.4131, 0.8316, 0.3724], ["H", "2i", 0.4117, 0.1485, 0.8072], ["H", "2i", 0.4061, 0.5047, 0.6693], ["H", "2i", 0.4819, 0.2728, 0.1281], ["H", "2i", 0.4316, 0.9022, 0.5804], ["O", "2i", 0.345, 0.3654, 0.0863], ["O", "2i", 0.4377, 0.6191, 0.1468], ["N", "2i", 0.2263, 0.2561, 0.484], ["N", "2i", 0.2556, 0.5757, 0.4146], ["N", "2i", 0.3053, 0.8717, 0.8073]], "relaxed_in": "r²SCAN+rVV10", "starting_structure": "a measured one from the Crystallography Open Database"}, "ground_state": {"method": "r²SCAN+rVV10", "program": "dft", "energy_above_hull_meV_per_atom": 181, "magnetic_order": "none"}, "notes_on_the_results": {"notes": ["Without the coupling, neither edge is a threefold level that lies clear of the other bands, so no split-off energy is given.", "The remaining notes are on the crystal's structure and ground state.", "Its volume ends 6% smaller than in the measured structure from which it began. The calculation leaves out thermal and zero-point expansion."]}, "run_times": {"this_property": ["r²SCAN single point, 2 runs (60 atoms): 8 s (24 k-points) and 28 s (80 k-points) on 16 vCPUs (Intel Xeon).", "r²SCAN single point with band energies, 3 runs (60 atoms, 24 k-points): from 20 s (bands at 30 k-points) to 48 s (bands at 83 k-points) on 16 vCPUs (Intel Xeon), summing to 97 s.", "r²SCAN+SOC single point with band energies (60 atoms, 24 k-points, with a search for the band edges over many further k-points): 42 s on 16 vCPUs (Intel Xeon).", "Together these used 47 vCPU-minutes."]}}